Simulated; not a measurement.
{"formula": "Cd4As2I3", "space_group": "Pa-3", "property": "a calculation that gave no result", "of": "relaxed structure and ground state", "method": {"name": "HSE06", "program": "VASP 6.6.1", "in_general": "The crystal is relaxed with density functional theory in VASP, a plane-wave PAW code, using HSE06, a hybrid functional with a quarter of exact exchange at short range, with spin. DFT starts from a learned potential's guess (PET-MAD or PET-OMat) where that lies near the starting structure, and from the starting structure too where the guess goes far. A few collinear magnetic orders are tried wherever a moment survives, and the relaxation keeps the starting symmetry unless such an order lowers it. All this is at 0 K, for perfectly ordered crystals, without zero-point energy, spin–orbit coupling, a Hubbard U or long-range dispersion forces. VASP gives the energies, forces and stresses, and our own optimiser moves the atoms and the cell, with the stress corrected for the finite cutoff."}, "notes": ["Its times may leave out other runs that it had begun."], "structure": {"relaxed_in": null, "starting_structure": "a measured one from the Crystallography Open Database", "before_relaxation": {"space_group": "Pa-3", "cell": {"a": 12.993}, "sites": [["Cd", "8c", 0.2176, 0.2176, 0.2176], ["Cd", "24d", 0.0048, 0.2417, 0.5341], ["As", "8c", 0.1033, 0.1033, 0.1033], ["As", "8c", 0.4467, 0.4467, 0.4467], ["I", "24d", 0.0631, 0.7433, 0.6862]]}}, "notes_on_the_results": {"notes": ["The cell is over our size limit for HSE06 in VASP, which counts its volume, electrons and k-points."]}, "run_times": {"this_calculation": ["The learned potential PET-MAD, first guess at the structure, which DFT may not use (72 atoms): 12 s on 4 vCPUs (Intel Xeon).", "VASP, r²SCAN single point, 2 runs (72 atoms): 39 min (4 k-points, spin-polarised, light settings) and 46 min (3×3×3 k-mesh) on 16 vCPUs.", "The learned potential PET-OMat, finite-difference Hessian to precondition DFT's relaxation (72 atoms): 12 s on 4 vCPUs (Intel Xeon).", "VASP, r²SCAN relaxation (72 atoms, 4 k-points, 4 steps): 78 min on 16 vCPUs (Intel Xeon).", "Together these used 43 vCPU-hours."]}}